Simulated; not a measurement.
{"property": "capture of carriers at a defect's level", "host": "4H-SiC", "formula": "SiC", "space_group": "P6_3mc", "defect": "P on a site of Si next to an interstitial F", "symbol": "P_Si–F_i", "level": "(+2/+1)", "lies_on": "the quasi-cubic site of Si", "method": "Every value is calculated by DFT, and not measured, in our plane-wave PAW DFT code. Each is under its method's name: the screened hybrid HSE06; DD-r²SCAN, which is r²SCAN with a share of 1/ε∞ = 0.151 of unscreened exact exchange; the middle-range hybrid HISS; or plain r²SCAN, whose gap is too narrow. The cell has 160 sites, on r²SCAN's lattice, with a shifted 2×2×2 k-mesh and smooth cutoffs centred on 510 eV (HSE06 and HISS) and 570 eV (DD-r²SCAN and r²SCAN). Each charge's start came from a search of many sites, shapes and spins in r²SCAN and HSE06, on an earlier build. HSE06 relaxed those starts. To find two states that a downhill path joins, one charge's structure is then given the other charge and relaxed. Each method relaxed both states at those spins, and followed each along the line through the minima, with closed shells kept unpolarised. Lower electronic states were searched for at both minima's structures, and not at the other points. The points take a looser SCF tolerance than the default, which moved a test's energy by under 0.2 meV. Where the carrier leaves its orbital on the defect, the difference of the two curves is extended as a straight line. Levels have Kumagai and Oba's correction (Phys. Rev. B 89, 195205), and count from that method's own band edges. The ions beyond the cell are added, as a second vibration that a point charge displaces, to the relaxation energies, Huang–Rhys factors, light, barriers and cross-sections. Cross-sections follow Alkauskas, Yan and Van de Walle (Phys. Rev. B 90, 075202), on each method's anharmonic curves. All take HSE06's electron–phonon coupling with the bands within 26 meV of the edge, uncorrected for the cell's charge, and a point charge's Sommerfeld factor at HSE06's harmonic mean mass. That analysis is by our own code. There is no spin–orbit coupling, dispersion term, vibrational entropy or narrowing of the gap by vibrations.", "lab_check": {"result": "This kind missed most of the marks that were set before it was compared with measurements. Only its levels passed. The figures are HSE06's, mostly for Si, Ge and GaN, and no gate oxide or silicon nitride was checked.", "levels": "Passed in HSE06 and DD-r²SCAN, and missed in the other two. 55 of 57 were found, and missed by 0.13 eV on average (10% of the gap), and by up to 0.67. DD-r²SCAN's missed by 0.13, HISS's by 0.18 and r²SCAN's by 0.28. Differences within a host missed by 0.14 eV, which is 90% of their mean size, though those over 0.2 eV had the right sign in 93% of pairs. The only three in oxides (Ga₂O₃ and ZnO) were all about 0.4 eV too shallow (34 to 71% of their depth). HSE06's gaps of GaN and AlN are 8% too narrow, and the other hybrids' 5 to 16% too wide. Oxides' gaps may be further off.", "relaxation_energies": "Missed. 20 were too large by 0.17 eV on average (53% of the measured mean), as an offset and not a factor, and the other hybrids' were larger still. In GaN about 0.07 eV of that comes from how the measured ones are defined. Changes within a host were good to 28%, and those over 0.1 eV had the right sign in 96% of pairs. Ten phonon energies were 37% too low, largely as they leave out the ions beyond the cell.", "light": "Missed. All 16 energies were too low, by 0.45 eV on average (17%; DD-r²SCAN's missed by 12% and HISS's by 11%) and by up to 1.3 in ZnO, though changes over 0.2 eV within a host all had the right sign. Ten widths in GaN were within 11% on average, but their order was unreliable.", "cross_sections": "Missed badly. 30 of 44 got a value. The 16 that release under three times their relaxation energy were off by a median factor of 10, and by up to 10⁵. The other 14 were off by a median factor of about 6,000, and by up to 10¹⁰ or more, nearly all too low, as were all 7 at attractive centres.", "barriers": "Missed. The cross-sections' own had a value for only 11, which missed by 0.02 eV on average, or as much as their size. Of the 16 classical barriers on the curves, 8 were under 0.1 eV, and the rest were 0.12 to 2.3 eV. So a high barrier or a small cross-section here doesn't show that the real capture is slow."}, "known_error": "A random sample, of 69 levels of 25 defects, was repeated in HSE06 in a cell about twice as large, at one k-point. In gaps over 2 eV the levels moved by 0.3% of the gap on average, the relaxation energies by 1.5% of their mean and the barriers by 5% of theirs. In narrower gaps those were 1.3%, 7% and 27%, the last mostly in a few cases. Cross-sections typically moved under twofold, but at worst by over 10⁵ (in Ge). By the later, fuller set of those repeats, about one in nine distances between the minima, and one in seven Huang–Rhys factors, moved by 10% or more. Searching 26 crossings in all coordinates changed their barriers by about 20% of their mean, and lowered 5 by over 0.1 eV. In a small cell, VASP's HSE06 repeated 172 sums of the two relaxation energies to 0.3% of their mean in the wider gaps, and to 0.5% in the narrower. In one more it ended in another electronic state, and was 55% higher. A barrier that rests on an extended curve is rough. Searching 61 defects again, with three times the random moves, found a lower state at 7 of their 183 stable charges (4%).", "definitions": "Q is the mass-weighted distance along the straight line from the higher charge's minimum (x = 0) to the lower's (x = 1). A charge's relaxation energy is its energy at the other's structure above its own minimum. Its phonon energy is from the cell's curvature along Q about that minimum, and its Huang–Rhys factor counts the phonons in its relaxation. A barrier on the curves is the least classical energy at which the two states meet, with the carrier at its band's edge. Tunnelling or a crossing off the line can make a real activation energy far lower, and a repulsive centre's field adds to it. Marcus's is (released − λ)²/4λ, for the mean relaxation energy λ, where the two are within twofold. A capture is inverted if it releases more than the final charge's relaxation energy. Light's energies are vertical ones, between the level and that band's edge. They're given where they lie in the gap and both charges keep the carrier on the defect, and don't show that it glows. A width is at half height, for a Gaussian. It takes one vibration along the line for all those in the cell, and so is narrower than they would give wherever soft and stiff ones both take part. A cross-section is for direct capture by many phonons alone, into one final structure, and is the coefficient over √(3kT/m), with the density-of-states mass. It leaves out capture through excited or hydrogen-like states, other vibrations, Auger capture and light, so a real one can be far larger. The carrier is taken to be in its band, though many oxides trap holes by themselves. A host's atom between the sites, with an empty site beside it, has sometimes just swung aside by about 1 Å, with its bonds whole. A small v is a vacancy.", "notes_with_values_in_HSE06_unless_they_name_another_method": ["Some of these results are doubtful; see the notes after them."], "band_gap_eV": {"HSE06": 3.14, "DD-r²SCAN": 3.5, "HISS": 3.68, "r²SCAN": 2.61}, "level_above_valence_band_eV": {"HSE06": 1.31, "DD-r²SCAN": 1.29, "HISS": 1.6, "r²SCAN": 0.76}, "distance_between_the_minima_u½Å": {"HSE06": 3.54, "DD-r²SCAN": 3.52, "HISS": 3.58, "r²SCAN": 3.51}, "longest_move_of_an_atom_Å": {"HSE06": 0.74, "DD-r²SCAN": 0.73, "HISS": 0.75, "r²SCAN": 0.73}, "part_of_each_relaxation_energy_from_ions_beyond_the_cell_eV": 0.09, "states": [{"charge": 2, "net_spin_μB": 0, "structure_in_HSE06": "One F lies 0.97 Å from a 4-fold site of C, with 1 C at 1.46 Å and 1 Si at 1.66 Å. One P lies on a 4-fold site of Si, with 4 C at 1.77 to 1.82 Å. Those two atoms are 2.45 Å apart. Of the host's other atoms, these have drawn apart: Si–C from 1.90 to 3.01 Å.", "relaxation_energy_eV": {"HSE06": 1.63, "DD-r²SCAN": 1.58, "HISS": 1.83, "r²SCAN": 1.35}, "phonon_energy_meV": {"HSE06": 43, "DD-r²SCAN": 43, "HISS": 45, "r²SCAN": 40}, "Huang_Rhys_factor": {"HSE06": 36.0, "DD-r²SCAN": 36.0, "HISS": 40.0, "r²SCAN": 32.0}}, {"charge": 1, "net_spin_μB": 1, "structure_in_HSE06": "One F lies between the sites, with 1 Si at 1.63 Å and 1 C at 2.02 Å. One P lies on a 4-fold site of Si, with 4 C at 1.77 to 1.84 Å. Those two atoms are 2.44 Å apart. Of the host's other atoms, these have drawn apart: Si–C from 1.90 to 2.92 Å.", "relaxation_is_a_rough_one_from_an_extended_curve_in": "HSE06 and HISS", "relaxation_energy_eV": {"HSE06": 1.97, "DD-r²SCAN": 1.4, "HISS": 2.09, "r²SCAN": 1.26}, "phonon_energy_meV": {"HSE06": 40, "DD-r²SCAN": 41, "HISS": 42, "r²SCAN": 39}, "Huang_Rhys_factor": {"HSE06": 48.0, "DD-r²SCAN": 33.0, "HISS": 48.0, "r²SCAN": 30.0}}], "electron_capture": {"reaction": "P_Si–F_i(+2) + e⁻ → P_Si–F_i(+1)", "centre": "attractive", "energy_released_eV": {"HSE06": 1.83, "DD-r²SCAN": 2.21, "HISS": 2.09, "r²SCAN": 1.85}, "barrier_rests_on_an_extended_curve_in": "HSE06", "barrier_on_the_curves_eV": {"HSE06": "0.0 to 0.3, by where the extension begins", "DD-r²SCAN": "not found, as the level stops moving", "HISS": "not found, as the level stops moving", "r²SCAN": "not found, as the level stops moving"}, "Marcus's_barrier_eV": {"HSE06": 0.0, "DD-r²SCAN": 0.09, "HISS": 0.0, "r²SCAN": 0.06}, "emitted_light_eV": {"DD-r²SCAN": 0.81, "r²SCAN": 0.6}, "no_cross_section": "The curves give none."}, "hole_capture": {"reaction": "P_Si–F_i(+1) + h⁺ → P_Si–F_i(+2)", "centre": "repulsive", "energy_released_eV": {"HSE06": 1.31, "DD-r²SCAN": 1.29, "HISS": 1.6, "r²SCAN": 0.76}, "barrier_on_the_curves_eV": {"HSE06": 0.04, "DD-r²SCAN": 0.04, "HISS": 0.02}, "Marcus's_barrier_eV": {"HSE06": 0.03, "DD-r²SCAN": 0.01, "HISS": 0.02, "r²SCAN": 0.06}, "absorbed_light_that_frees_the_carrier_eV": {"DD-r²SCAN": 2.69, "r²SCAN": 2.01}, "doubts_on_the_cross_section": "In HSE06, DD-r²SCAN and HISS the curves cross close to the minimum at which the coupling was taken, where a coupling that is linear in the move vanishes, so the cross-section may be off tenfold or more, mostly by being too small.", "direct_multiphonon_cross_section_at_300_K_cm²": {"HSE06": 1.9e-20, "DD-r²SCAN": 1.9e-20, "HISS": 1.6e-20, "r²SCAN": 1.6e-21}, "its_range_among_the_hybrids_in_decades": 0.1, "in_HSE06": {"coupling_eV_per_u½Å": 0.0065, "coupling_taken_at": "P_Si–F_i(+1)", "Sommerfeld_factor_at_300_K": 0.0028, "coefficient_at_300_K_cm³_per_s": 1.8e-13, "cross_section_cm²": {"150 K": 2.4e-21, "450 K": 5.1e-20}, "its_activation_energy_near_300_K_eV": 0.07}}, "agreement_between_methods": {"the_level_lies": {"in the gap's lower half": "HSE06, DD-r²SCAN, HISS and r²SCAN"}, "the_electron's_capture_is": {"not inverted": "HSE06 and HISS", "inverted": "DD-r²SCAN and r²SCAN"}, "the_hole's_capture_is": {"not inverted": "HSE06, DD-r²SCAN, HISS and r²SCAN"}, "range_of_λ_among_the_hybrids_as_percent_of_its_mean": 27}, "atoms_in_HSE06": {"orbital_that_takes_the_carrier": "By Löwdin's projections at x = 0.43 and one k-point, which can make like atoms differ, it has 54% on C1 (mostly p) and 12% on F1 (mostly p), and 5% on the half of the atoms that is furthest from the defect.", "bonds_and_near_distances_that_change_most_Å_from_+2_to_+1": ["C1–F1 1.458 → 2.018", "C1–Si3 1.912 → 1.827", "C1–P1 1.817 → 1.774", "Si2–C1 1.935 → 1.896", "Si1–C6 1.806 → 1.844", "Si2–C8 1.825 → 1.861"], "columns": "atom | place at x = 0, in Å from the defect's middle | move to x = 1, in Å | moments at x = 0 and 1, in μB | Bader charges likewise", "nearest_atoms": ["F1 | -0.66 -0.62 -0.83 | 0.65 -0.30 -0.19 | 0.00 0.09 | -0.83 -0.92", "P1 | 0.66 0.62 0.83 | -0.06 -0.02 -0.04 | 0.00 0.05 | 2.63 2.58", "C1 | -0.89 -0.29 0.57 | -0.06 0.06 0.06 | 0.00 0.53 | -1.40 -2.05", "Si1 | -0.96 -0.33 -2.44 | 0.07 -0.05 0.15 | 0.00 0.02 | 2.95 2.93", "C2 | 0.62 0.58 2.60 | 0.00 0.01 -0.01 | 0.00 0.02 | -2.65 -2.64", "C3 | 0.58 2.26 0.08 | -0.01 0.01 -0.01 | 0.00 0.01 | -2.58 -2.59", "C4 | 2.04 -0.28 0.08 | 0.02 0.02 0.01 | 0.00 0.01 | -2.56 -2.51", "Si2 | -0.95 -2.21 0.86 | 0.00 0.08 -0.08 | 0.00 0.03 | 2.88 2.87", "C5 | -0.97 -2.16 -2.64 | -0.04 -0.04 -0.02 | 0.00 0.00 | -2.85 -2.85", "Si3 | -2.56 0.61 0.77 | 0.00 0.01 -0.01 | 0.00 0.06 | 2.87 2.89", "C6 | -2.52 0.57 -2.56 | 0.05 -0.03 0.07 | 0.00 0.01 | -2.88 -2.85", "C7 | -2.50 0.56 2.62 | -0.03 0.02 0.01 | 0.00 0.05 | -2.85 -2.83", "C8 | -0.96 -2.15 2.69 | -0.01 0.01 -0.04 | 0.00 0.01 | -2.89 -2.87"]}, "curves_in_HSE06": {"columns": "x | Q in u½Å | the cell's energy in eV above its own minimum, of P_Si–F_i(+2) | of P_Si–F_i(+1). Brackets mark a point that the curve leaves out, as one charge's electrons are changing their state there or before it, and a dash one that wasn't obtained.", "points": ["-1.10 | -3.89 | 2.439 | (3.288)", "-0.71 | -2.52 | 1.316 | (2.305)", "-0.45 | -1.58 | 0.582 | (1.658)", "-0.23 | -0.81 | 0.158 | (1.287)", "0.00 | 0.00 | 0.000 | (1.135)", "0.14 | 0.51 | 0.056 | (1.105)", "0.29 | 1.01 | 0.209 | (0.968)", "0.43 | 1.52 | 0.431 | 0.699", "0.57 | 2.02 | 0.692 | 0.417", "0.71 | 2.53 | 0.972 | 0.192", "0.86 | 3.04 | 1.255 | 0.049", "1.00 | 3.54 | 1.540 | 0.000", "1.24 | 4.40 | 2.049 | 0.145", "1.49 | 5.29 | 2.673 | 0.603", "1.75 | 6.19 | (3.513) | 1.408", "2.01 | 7.12 | (4.692) | 2.629"]}, "host_crystal": {"primitive_cell_Å": ["3.0779 0.0000 0.0000", "-1.5390 2.6655 0.0000", "0.0000 0.0000 10.0772"], "supercell_matrix": [[0, 4, 0], [2, -1, -1], [-5, -2, 0]], "nearest_image_Å": 12.3, "means_over_directions_in_r²SCAN": {"optical_permittivity": 6.64, "static_permittivity": 10.0, "mean_longitudinal_optical_phonon_meV": 121}, "masses_of_one_band_and_valley_in_HSE06": {"electron": {"density_of_states": 0.35, "harmonic_mean": 0.34}, "hole": {"density_of_states": 1.6, "harmonic_mean": 0.68}}}, "notes_on_the_results": {"notes_with_values_in_HSE06_unless_they_name_another_method": ["This P_Si–F_i(+2) lies 0.10 eV above the lowest that was found at that charge, which lies on the hexagonal site of Si. The level between the two charges' lowest states, which needs a change of site, is at 1.42 eV from the valence band's edge.", "P_Si–F_i(+1) is never the lowest charge (a negative U), by at least 0.86 eV: +2 and 0 are equal at 0.56 eV from the valence band's edge, though their lowest states and its own aren't all on one kind of site.", "In the search for starts this pair at +2 lay above its separated parts at every Fermi level, so there it isn't bound, and would last only while they can't move.", "In HSE06 the range of the electron's barrier includes an extension from a point at which two orbitals seem to mix, which tends to be too high.", "In HSE06 and HISS the carrier changes its orbital on the defect between the minima. The curves keep to one orbital, so barriers beyond that change are less sure.", "In HSE06, DD-r²SCAN, HISS and r²SCAN an atom moves by over 0.6 Å, so one straight vibration describes the change only roughly.", "In DD-r²SCAN, HISS and r²SCAN the level stops moving along the line before it reaches the conduction band. An excited state, which an extended curve may follow, or other motions could still take it there, so this doesn't show that electrons are captured slowly.", "In DD-r²SCAN and r²SCAN the carrier moves to other atoms on the way to the conduction band, and the curves follow it. Its first orbital might still reach the band."]}, "run_times": ["HSE06 relaxation and search for lower electronic states in our DFT code, 4 runs (161 atoms): 24 to 42 s each on one H100.", "HSE06 in our DFT code: both charges' relaxations, the points of both curves, and the searches for lower electronic states (161 atoms): 235 s on one H100.", "HSE06 relaxation of the perfect supercell, and band edges in the primitive cell, in our DFT code (160 atoms): 17 s on one H200.", "HSE06 electron–phonon couplings with the band edges in our DFT code (161 atoms): 158 s on one H100.", "DD-r²SCAN in our DFT code: both charges' relaxations, the points of both curves, and the searches for lower electronic states (161 atoms): 447 s on one H100.", "DD-r²SCAN relaxation of the perfect supercell, and band edges in the primitive cell, in our DFT code (160 atoms): 17 s on one H200.", "HISS in our DFT code: both charges' relaxations, the points of both curves, and the searches for lower electronic states (161 atoms): 319 s on one H100.", "HISS relaxation of the perfect supercell, and band edges in the primitive cell, in our DFT code (160 atoms): 24 s on one H200.", "r²SCAN in our DFT code: both charges' relaxations, the points of both curves, and the searches for lower electronic states (161 atoms): 2,168 s on 32 vCPUs (AMD EPYC 9755).", "r²SCAN relaxation of the perfect supercell, and band edges in the primitive cell, in our DFT code (160 atoms): 28 s on 32 vCPUs (AMD EPYC)."]}